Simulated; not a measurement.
{"formula": "Cs3BSe3O12", "space_group": "P2_1/c", "property": "effective masses", "method": {"name": "r²SCAN without spin–orbit coupling or phonons, as the bare bands' conductivity masses, averaged over each edge's carriers at 300 K", "program": "The DFT code and BoltzTraP2 26.3.1", "known_error": "We have no test on bands as narrow as its holes', whose masses depend strongly on the functional, and whose real carriers often hop as small polarons, while in our tests the electrons' masses of 12 semiconductors were 8% off HSE06's."}, "notes": ["A carrier's mass is the harmonic mean over directions.", "The distance to the next band is the least at one k-point, among the states within 0.1 eV of the edge.", "A density-of-states mass gives the effective density of states at 300 K, and can lie under the conductivity mass where a band isn't parabolic.", "Values are capped at 50 mₑ. A heavier mass is only rough, and the interpolation's noise can make it far too light.", "Coordinates of k are in the reciprocal axes of the conventional cell.", "The remaining notes are on the crystal's structure and ground state.", "The gap in r²SCAN is typically 20 to 30% too narrow, by our tests."], "values": {"electron_mass_mₑ": 1.1, "electron_masses_by_direction_mₑ": {"along b": 0.96, "at 2° from c": 1.1, "at 2° from the normal to the bc plane": 1.2}, "electron_density_of_states_mass_mₑ": 0.99, "effective_density_of_conduction_states_at_300_K_per_cm3": 2.5e+19, "conduction_bottom_at": "Γ", "distance_to_the_next_conduction_band_eV": 0.09, "hole_mass_mₑ": "over 50", "hole_masses_by_direction_mₑ": {"at 2° from c": 41, "along b": "over 50", "at 2° from the normal to the bc plane": "over 50"}, "hole_density_of_states_mass_mₑ": 17, "effective_density_of_valence_states_at_300_K_per_cm3": 1.7e+21, "valence_top_at": "zone-boundary point k = (0.5, 0, 0)", "distance_to_the_next_valence_band_eV": 0.0}, "structure": {"cell": {"a": 11.483, "b": 8.046, "c": 15.842, "beta": 101.25}, "sites": [["Cs", "4e", 0.0369, 0.223, 0.4525], ["Cs", "4e", 0.3659, 0.0718, 0.1982], ["Cs", "4e", 0.3748, 0.7085, 0.9411], ["B", "4e", 0.1583, 0.0503, 0.7693], ["Se", "4e", 0.0088, 0.7051, 0.312], ["Se", "4e", 0.3149, 0.5722, 0.1675], ["Se", "4e", 0.3356, 0.1737, 0.9052], ["O", "4e", 0.0658, 0.075, 0.142], ["O", "4e", 0.078, 0.1959, 0.7722], ["O", "4e", 0.0887, 0.6059, 0.2466], ["O", "4e", 0.0876, 0.6643, 0.876], ["O", "4e", 0.2241, 0.0319, 0.8568], ["O", "4e", 0.2237, 0.0817, 0.7018], ["O", "4e", 0.2287, 0.6638, 0.0873], ["O", "4e", 0.2769, 0.142, 0.3919], ["O", "4e", 0.3584, 0.1073, 0.0037], ["O", "4e", 0.3604, 0.6937, 0.249], ["O", "4e", 0.4181, 0.0385, 0.6381], ["O", "4e", 0.4478, 0.151, 0.8582]], "relaxed_in": "r²SCAN", "starting_structure": "a calculated one from the Materials Project"}, "ground_state": {"method": "r²SCAN", "program": "dft", "energy_above_hull_meV_per_atom": 0, "magnetic_order": "none"}, "notes_on_the_results": {"notes": ["The valence band comes within 0.02 eV of its top at Γ too.", "Holes, whose edge lies at the zone-boundary point k = (0.5, 0, 0): 40.6 mₑ at 2° from c, 85 along b and 300 at 2° from the normal to the bc plane, with a harmonic mean of 76. Their band comes within 0.02 eV of that edge at Γ, where the gap counts as direct. Their density-of-states mass, with all bands and valleys, is 16.9 mₑ. At the edge's own wavevector, the next band lies 0.04 eV lower. Among the states within 0.1 eV of the edge, that vertical distance falls to zero."]}, "run_times": {"this_property": ["r²SCAN single point with band energies, 5 runs (76 atoms, 8 k-points): from 28 s (bands at 18 k-points) to 9.6 min (bands at 320 k-points) on 16 vCPUs (AMD EPYC), summing to 19 min.", "BoltzTraP2, band interpolation and Boltzmann transport (76 atoms, 24 bands, 225 irreducible k-points): 4 s on 4 vCPUs (Intel Xeon).", "Together these used 5.2 vCPU-hours."]}}